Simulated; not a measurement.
{"property": "migration barrier of a dopant or an impurity", "host": "TiSi2", "host_structure": "C54", "guest": "C", "defect": "interstitial C", "definition": "The highest point of the lowest path that was found on which the guest can travel without end in at least one direction, counted from the defect's lowest form (a form is a relaxed local minimum). As for diffusion in equilibrium, the path needn't pass through that form, though a guest that starts there has to get out of it first. The guest may take a host atom's site while that atom stays beside it (within 3.3 Å for the lowest form, unless the path has a lower one, and about 4.7 Å on the way). It leaves out the energy to form the defect, and any trapping at others.", "method": "Plane-wave PAW DFT in our DFT code, on the host's r²SCAN lattice, with the supercell fixed and all atoms free. Forms were relaxed from many starts and joined by climbing-image elastic bands, in r²SCAN at 420 eV, in 96 sites with 2×2×2 k-points. In all it took 45 relaxations and 48 bands in r²SCAN. r²SCAN's barrier is from single points on the deciding structures, at 520 eV with 4×4×4 k-points. It has no spin polarisation. There is no zero-point, thermal, spin–orbit or added dispersion term.", "known_errors": "r²SCAN missed 13 measured barriers of H, C, N and O in elemental metals by 0.18 eV on average (at worst 0.60 too high). No compound was checked. The search can miss a lower form or path. A second one, with other random starts and twice the effort, moved 3 of 97 barriers by over 0.1 eV. VASP, on the same structures, came within 0.02 eV of 18 r²SCAN barriers of closed-shell defects in hosts with a gap, on average, and 0.11 at worst.", "migration_barrier_eV": {"r2SCAN": 1.01}, "r2SCAN_barrier_is_for_travel": "along [1 0 0]", "directions": {"about": "These are r²SCAN's as relaxed, and those by extent count from form A. Directions and planes are in the conventional cell, and stand for their equivalents, which together may span more dimensions than one path does. All but the lowest had a lighter search, and so are upper bounds.", "r2SCAN_barriers_by_extent_of_travel_eV": {"along [1 0 0]": 0.96, "within the (0 1 0) plane": 1.03, "in all three dimensions": 1.07}}, "path": {"about": "Structures and energies here are r²SCAN's as relaxed, before the final single points, and energies count from form A. A letter stands for all of a form's copies by symmetry, and a hop may be taken either way. Up to five of the lowest forms are listed, with those on the path. Other atoms than those named may lie well off their sites.", "forms": {"A": {"r2SCAN_energy_eV": 0.0, "is": "C between the sites. Nearest to the guest are 4 Si at 1.92 to 2.01 Å."}, "B": {"r2SCAN_energy_eV": 0.54, "is": "C between the sites. Nearest to the guest are 2 Si at 1.78 Å and 1 Ti at 1.89 Å."}, "C": {"r2SCAN_energy_eV": 0.91, "is": "C between the sites. Nearest to the guest are 1 Si at 1.77 Å and 1 Ti at 1.88 Å."}, "D": {"r2SCAN_energy_eV": 0.91, "is": "C between the sites. Nearest to the guest are 3 Si at 1.84 to 2.06 Å and 1 Ti at 1.92 Å."}, "E": {"r2SCAN_energy_eV": 0.98, "is": "C between the sites. Nearest to the guest are 2 Ti at 1.89 to 1.91 Å and 3 Si at 1.95 to 2.10 Å."}}, "hops": [{"hop": 1, "between": ["A", "D"], "largest_moves": "C by 1.2 Å", "r2SCAN_energies_along_it_eV": [0.0, 0.25, 0.72, 0.96, 0.91], "is_the_highest": true}, {"hop": 2, "between": ["D", "C"], "largest_moves": "C by 0.7 Å", "r2SCAN_energies_along_it_eV": [0.91, 0.92, 0.93, 0.92, 0.91]}], "a_sequence_of_hops_that_repeats": [1, 2, 2, 1], "at_the_highest_saddle": "Nearest to the guest are 3 Si at 1.88 to 2.00 Å, 1 Ti at 2.00 Å and 1 Ti at 2.35 Å."}, "r2SCAN_as_relaxed_by_sites_in_the_supercell_eV": {"96": 0.96}, "structures": {"about": "The cells are the host's r²SCAN ones. The atoms are those within 4.5 Å of the guest, in Å from it, as r²SCAN relaxed them. The saddle needn't lie beside the lowest form.", "space_group": "Fddd (70)", "conventional_cell_ang": [[4.78, 0.0, 0.0], [0.0, 8.231, 0.0], [0.0, 0.0, 8.519]], "supercell_ang": [[0.0, 8.231, -8.519], [0.0, -8.231, -8.519], [-9.56, 8.231, 0.0]], "lowest_form": ["C 0.00 0.00 0.00", "Si -0.12 1.52 -1.17", "Si 0.12 -1.52 -1.17", "Si 1.26 0.75 1.37", "Si -1.27 -0.75 1.37", "Ti 2.32 0.00 -0.93", "Ti -2.32 0.00 -0.93", "Ti 1.16 -1.98 1.17", "Ti -1.16 1.98 1.17", "Ti 0.00 0.00 3.42", "Si 1.22 -0.68 -3.15", "Si -1.22 0.68 -3.15", "Si 1.19 3.36 1.17", "Si -1.19 -3.36 1.17", "Si 2.39 2.78 -0.96", "Si -2.39 -2.78 -0.96", "Si 2.41 -2.79 -0.94", "Si -2.41 2.79 -0.94", "Si 3.58 -0.72 1.19", "Si -3.58 0.72 1.19", "Ti -1.21 -2.07 -3.12", "Ti 1.21 2.07 -3.12", "Ti 0.00 -4.12 -0.94", "Ti 0.00 4.12 -0.94", "Ti 3.56 2.05 1.19", "Ti -3.56 -2.05 1.19", "Si 2.38 -1.34 3.33", "Si -2.38 1.34 3.33", "Si 0.01 -2.77 3.32", "Si -0.01 2.77 3.32", "Si 2.46 1.36 3.41", "Si -2.46 -1.36 3.41"], "highest_saddle": ["C 0.00 0.00 0.00", "Si 0.69 1.63 0.65", "Si -0.41 -0.99 -1.58", "Ti 0.74 -1.73 0.66", "Si -1.88 -0.12 0.69", "Ti 1.81 0.50 -1.42", "Si -0.65 2.05 -1.59", "Ti -0.48 0.50 2.71", "Si 3.11 -0.24 0.64", "Ti -1.73 2.62 0.62", "Ti -2.92 0.53 -1.52", "Si 1.93 -2.33 -1.51", "Si -1.72 -2.93 0.64", "Si 1.89 -0.86 2.77", "Si -0.53 -2.30 2.78", "Si 0.71 -0.19 -3.63", "Si 1.90 1.79 2.78", "Ti -0.50 -3.62 -1.48", "Si -2.91 -2.28 -1.50", "Ti 3.06 2.57 0.63", "Si 1.85 3.31 -1.50", "Si -2.91 -0.88 2.80", "Si 0.67 4.06 0.60", "Si -1.71 1.19 -3.65", "Ti -1.71 -1.55 -3.62", "Si -0.51 3.29 2.77", "Si 3.13 -2.93 0.64", "Si -4.13 1.26 0.62", "Ti -4.08 -1.55 0.63", "Si -2.90 1.85 2.76", "Ti 0.68 2.56 -3.63"]}, "warnings_in_any_run_including_those_set_aside": {"cutoff_below_recommended": "The cutoff of 420 eV is below the recommended 500 eV.", "neb_end_point": "The first end point is at least 0.009 eV higher than another geometry on the same side of the energy maximum, so the barrier from this end point is underestimated."}, "run_times": ["a stretch of the search, which is many r²SCAN relaxations and elastic bands, in our DFT code, 5 runs (97 atoms): 978 to 7,055 s each on 16 vCPUs (AMD EPYC).", "r²SCAN single point, at the higher cutoff and on the finer mesh, in our DFT code, 6 runs (97 atoms): 146 to 203 s each on 16 vCPUs (AMD EPYC)."]}